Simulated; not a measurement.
{"formula": "Tm2O2S", "space_group": "P-3m1", "property": "pair of antisites", "of": {"defect": "O and S on each other's sites", "charge": 0}, "method": {"name": "r²SCAN supercell, relaxed in a fixed cell", "program": "our DFT code", "known_error": "It wasn't checked against measurement; in our tests larger cells changed it by up to 0.52 eV, and may change it by more where the two atoms aren't neighbours or leave their sites."}, "notes": ["Two nearby atoms of unlike elements, from among O and S, were exchanged in a supercell of 90 atoms that repeats every 11.1 Å, and all atoms were relaxed in the fixed cell.", "Only the neutral defect was calculated, though in a crystal with a gap a charged one may cost less.", "The remaining notes are on the crystal's structure and ground state.", "Tm is calculated as trivalent, with its 4f electrons held in the core, so their moment and levels are left out. Its PAW file is pslibrary's, regenerated with an added f projector that was set by agreement with VASP.", "Tm's empty 4f level may really lie below the conduction band, and narrow the gap.", "The gap in r²SCAN is usually too narrow, unless a real 4f level lies inside it."], "caution": "Some of these results are doubtful; see the notes after them.", "structure": {"cell": {"a": 3.714, "c": 6.49}, "sites": [["Tm", "2d", "1/3", "2/3", 0.284], ["O", "2d", "1/3", "2/3", 0.6289], ["S", "1a", 0, 0, 0]], "relaxed_in": "r²SCAN", "starting_structure": "a measured one from the Crystallography Open Database"}, "values": {"energy_to_exchange_two_nearby_atoms_eV": 3.85}, "ground_state": {"method": "r²SCAN", "program": "our DFT code", "energy_above_hull_meV_per_atom": 0, "magnetic_order_without_4f_moments": "none"}, "notes_on_the_results": {"notes": ["The pair is O–S (3.22 Å), whose exchange takes 3.85 eV.", "The mean distance to the atoms that were nearest to each site goes from 2.22 to 2.49 Å with S on O's site (4 Tm) and from 2.83 to 2.87 Å with O on S's site (6 Tm, which end at 2.23 to 3.56 Å). Those atoms are each site's nearest before the swap, and needn't be so afterwards. The distances that shorten by 0.4 Å or more, to under 3.6 Å, are 3 O–Tm from 2.83 to 2.24 Å and 3 O–O from 3.22 to 2.77 Å. One O atom moves by 0.8 Å.", "The crystal's gap in r²SCAN is 3.48 eV, and the swap leaves no level deep in it, and no free electrons or holes.", "A learned potential (PET-OMat) gave DFT its first guess, and found no other low minimum by pushing the atoms around this pair, leaving aside any in which it goes back. The relaxation kept any symmetry that the pair has, which may be all that stops its atoms from going back.", "The remaining notes are on the crystal's structure and ground state.", "Learned potentials relaxed some other structures of this formula and put them higher, and DFT didn't calculate them, so one may still be lower."]}, "run_times": {"this_property": ["The learned potential PET-OMat, relaxations of a supercell with an antisite pair (90 atoms, 1 defect position): 26 s on 16 vCPUs (Intel Xeon).", "Our DFT code, r²SCAN relaxation in a fixed cell, 2 runs (90 atoms, 9 k-points, 5 steps): 63 to 91 s each on 16 vCPUs (Intel Xeon).", "Our DFT code, r²SCAN single point, 3 runs (90 atoms): from 74 s (18 k-points) to 2.1 min (9 k-points, spin-polarised) on 16 vCPUs (Intel Xeon), summing to 4.8 min.", "Our DFT code, r²SCAN single point, 2 runs (5 atoms): 10 s (162 k-points) and 16 s (324 k-points) on 4 vCPUs (Intel Xeon).", "Together these used 2.1 vCPU-hours.", "Its runs, timed or not, include those on the perfect crystal."]}}